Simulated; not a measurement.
{"formula": "PuCl2F2", "space_group": "Cmmm", "property": "band gap", "method": {"name": "HSE06, without phonons or spin–orbit coupling", "program": "dft", "known_error": "We have no test on such magnets, and in our tests on four magnetic dioxides of actinides HSE06 missed the measured gap by 0.3 eV on average."}, "notes": ["The least direct gap is taken within one spin.", "Spin–orbit coupling, which is left out, splits a partly filled f shell, and may change this gap markedly.", "Coordinates of k are in the reciprocal axes of the conventional cell.", "The remaining notes are on the crystal's structure and ground state.", "A partly filled 5f shell has several states in r²SCAN, and a calculation can end in one that is up to 0.1 eV per atom above the lowest, with another gap and another ranking of the magnetic orders.", "r²SCAN puts the filled 5f levels of plutonium too high and the empty ones too low, so the real gap may be much wider than r²SCAN's, as it was by 1.5 to 2 eV in our tests of three dioxides.", "r²SCAN+rVV10 can choose the wrong magnetic order, or give one to a crystal that really has none."], "caution": "The crystal's structure or ground state is in some doubt; see the notes after the results.", "structure": {"cell": {"a": 6.686, "b": 7.609, "c": 4.234}, "sites": [["Pu", "2a", 0, 0, 0], ["Cl", "4h", 0.2481, 0, 0.5], ["F", "4i", 0, 0.267, 0]], "relaxed_in": "r²SCAN+rVV10", "starting_structure": "a calculated one from the Alexandria database"}, "values": {"band_gap_eV": 2.97, "gap_type": "indirect", "valence_top_at": "zone-boundary point k = (0, 1, 0.5)", "conduction_bottom_at": "zone-boundary point k = (0.5, 0.5, 0.5)", "least_direct_gap_eV": 3.09, "least_direct_gap_at": "zone-boundary point k = (0, 1, 0.5)", "band_gap_with_spin_orbit_eV": null}, "ground_state": {"method": "r²SCAN+rVV10", "program": "dft", "energy_above_hull_meV_per_atom": 150, "band_gap_eV": 1.4, "band_gap_with_spin_orbit_eV": 1.29, "magnetic_order": "ferromagnetic", "kind_of_order_is_decided_in_this_method": false}, "notes_on_the_results": {"notes": ["Both edges belong to the majority spin.", "HSE06 with spin–orbit coupling isn't set up here for magnets. The change that the coupling makes in r²SCAN+rVV10 would leave a gap of 2.86 eV, but what it does to this partly filled shell there needn't hold in HSE06.", "The remaining notes are on the crystal's structure and ground state.", "The crystal's relaxation began in space group C2/m with 5 atoms in the primitive cell, and ended within 0.03 Å of the higher symmetry of space group Cmmm.", "The ground state's moments on plutonium are the spins alone, without the orbital moments that spin–orbit coupling brings. The real moments on plutonium, and their order, may be quite different, or they may vanish.", "The magnetic order is undecided, since the lowest states are too close to rank with confidence.", "The gap depends on the order: in r²SCAN+rVV10 and on the same k-points, another state, with opposed spins and no net moment, has a gap that is 0.06 eV wider."]}, "run_times": {"this_property": ["HSE06 single point with band energies, 2 runs (5 atoms, 75 k-points, bands at 8 k-points, spin-polarised): 87 s to 1.7 min each on 16 vCPUs (Intel Xeon).", "PBEsol+U single point, 2 runs (5 atoms, 36 k-points, spin-polarised): 6 to 10 s each on 4 vCPUs (Intel Xeon).", "PBEsol+U search for the lowest filling of the orbitals (5 atoms, 36 k-points, spin-polarised, light settings): 24 s on 4 vCPUs (Intel Xeon).", "Together these used 53 vCPU-minutes."]}}